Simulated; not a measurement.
{"formula": "CsK2AgCl4", "space_group": "Cmcm", "property": "effective masses", "method": {"name": "r²SCAN+rVV10 without spin–orbit coupling or phonons, as the bare bands' conductivity masses, averaged over each edge's carriers at 300 K", "program": "The DFT code and BoltzTraP2 26.3.1", "known_error": "We have no test on bands as narrow as its holes', whose masses depend strongly on the functional, and whose real carriers often hop as small polarons, while in our tests the electrons' masses of 12 semiconductors were 8% off HSE06's."}, "notes": ["A carrier's mass is the harmonic mean over directions.", "The distance to the next band is the least at one k-point, among the states within 0.1 eV of the edge.", "Values are capped at 50 mₑ. A heavier mass is only rough, and the interpolation's noise can make it far too light.", "The remaining notes are on the crystal's structure and ground state.", "r²SCAN+rVV10 puts Cu's and Ag's filled d levels too high, so such a compound's gap is typically 1 to 2 eV too narrow, and can close."], "structure": {"cell": {"a": 4.437, "b": 15.002, "c": 15.053}, "sites": [["Cs", "4c", 0, 0.1145, 0.25], ["K", "8f", 0, 0.3703, 0.0515], ["Ag", "4c", 0, 0.8473, 0.25], ["Cl", "4a", 0, 0, 0], ["Cl", "4c", 0, 0.4364, 0.25], ["Cl", "8f", 0, 0.2617, 0.6189]], "relaxed_in": "r²SCAN+rVV10", "starting_structure": "a calculated one from the Alexandria database"}, "values": {"electron_mass_mₑ": 0.53, "electron_masses_by_direction_mₑ": {"along a": 0.43, "along b": 0.58, "along c": 0.62}, "electron_density_of_states_mass_mₑ": 0.52, "effective_density_of_conduction_states_at_300_K_per_cm3": 9.5e+18, "conduction_bottom_at": "Γ", "distance_to_the_next_conduction_band_eV": 0.3, "hole_mass_mₑ": 4.0, "hole_masses_by_direction_mₑ": {"along a": 2.1, "along c": 3.7, "along b": "over 50"}, "hole_density_of_states_mass_mₑ": 8.6, "effective_density_of_valence_states_at_300_K_per_cm3": 6.3e+20, "valence_top_at": "Γ", "distance_to_the_next_valence_band_eV": 0.0}, "ground_state": {"method": "r²SCAN+rVV10", "program": "dft", "energy_above_hull_meV_per_atom": 21, "magnetic_order": "none"}, "notes_on_the_results": {"notes": ["Holes, whose edge lies at Γ: 2.13 mₑ along a, 3.74 along c and 70 along b, with a harmonic mean of 3.99. Their density-of-states mass, with all bands and valleys, is 8.57 mₑ. Two bands meet at the edge, to within 5 meV."]}, "run_times": {"this_property": ["r²SCAN+rVV10 single point with band energies, 6 runs (16 atoms, 24 k-points): from 8 s (bands at 68 k-points) to 57 s (bands at 251 k-points) on 16 vCPUs, summing to 2.5 min.", "r²SCAN+rVV10 single point with band energies (16 atoms, 24 k-points, bands at 1 k-point): 16 s on 4 vCPUs (Intel Xeon).", "BoltzTraP2, band interpolation and Boltzmann transport (16 atoms, 8 bands, 441 irreducible k-points): 9 s on 4 vCPUs (AMD EPYC).", "Together these used 42 vCPU-minutes."]}}